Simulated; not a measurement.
{"formula": "Li2C2O2N8·4H2O", "space_group": "P-1", "property": "electric field gradients and quadrupole couplings", "method": {"name": "r²SCAN+rVV10", "program": "dft", "known_error": "In our tests on 74 crystals, 83 quadrupole couplings of various elements lay typically 10% from the measured ones, and within 25% four times in five, though small ones can be far off."}, "notes": ["The gradients are for atoms at rest. Vzz is the tensor's principal value of largest size. A coupling is the size of eQVzz/h, for the isotope's tabulated quadrupole moment Q (Stone, IAEA, INDC(NDS)-0833, 2021). A site's number counts its element's sites in the structure's order.", "Our tests had no ²H, and no ¹⁴N in a molecule. Where water or a CH₃, NH₃ or NH₄ group turns, a measured coupling is an average, and can be far smaller.", "The remaining notes are on the crystal's structure and ground state.", "The gap in r²SCAN+rVV10 is typically 20 to 30% too narrow, by our tests."], "caution": "Some of these results are doubtful; see the notes after them.", "structure": {"cell": {"a": 5.161, "b": 6.332, "c": 8.255, "alpha": 106.91, "beta": 99.26, "gamma": 112.18}, "sites": [["Li", "2i", 0.1594, 0.3595, 0.4065], ["C", "2i", 0.0713, 0.924, 0.0037], ["O", "2i", 0.1892, 0.7273, 0.4972], ["O", "2i", 0.2227, 0.0335, 0.3181], ["O", "2i", 0.4361, 0.4491, 0.6596], ["N", "2i", 0.1057, 0.7719, 0.8684], ["N", "2i", 0.2036, 0.9164, 0.1554], ["N", "2i", 0.261, 0.6769, 0.9403], ["N", "2i", 0.3237, 0.762, 0.1136], ["H", "2i", 0.1728, 0.8263, 0.4278], ["H", "2i", 0.377, 0.527, 0.7583], ["H", "2i", 0.3956, 0.8159, 0.571], ["H", "2i", 0.4996, 0.6557, 0.297]], "relaxed_in": "r²SCAN+rVV10", "starting_structure": "a calculated one from the Materials Cloud three-dimensional crystals database, as copied in the data set Massive Atomic Diversity"}, "values": {"sites": {"Li": {"Vzz_1e21_V_per_m2": 0.059, "asymmetry": 0.66, "isotope": "7Li", "quadrupole_coupling_size_MHz": 0.057, "highest_NQR_line_MHz": 0.03}, "C": {"Vzz_1e21_V_per_m2": 1.38, "asymmetry": 0.47}, "O1": {"Vzz_1e21_V_per_m2": -13.2, "asymmetry": 0.82, "isotope": "17O", "quadrupole_coupling_size_MHz": 8.17, "highest_NQR_line_MHz": 2.22}, "O2": {"Vzz_1e21_V_per_m2": 26.4, "asymmetry": 0.2, "isotope": "17O", "quadrupole_coupling_size_MHz": 16.4, "highest_NQR_line_MHz": 4.87}, "O3": {"Vzz_1e21_V_per_m2": -13.9, "asymmetry": 0.75, "isotope": "17O", "quadrupole_coupling_size_MHz": 8.61, "highest_NQR_line_MHz": 2.37}, "N1": {"Vzz_1e21_V_per_m2": -8.33, "asymmetry": 0.51, "Vzz_axis": "at 43° to its shortest bond (to C)", "isotope": "14N", "quadrupole_coupling_size_MHz": 4.12, "highest_NQR_line_MHz": 3.62}, "N2": {"Vzz_1e21_V_per_m2": -5.54, "asymmetry": 0.58, "Vzz_axis": "at 90° to its shortest bond (to O)", "isotope": "14N", "quadrupole_coupling_size_MHz": 2.74, "highest_NQR_line_MHz": 2.45}, "N3": {"Vzz_1e21_V_per_m2": -8.03, "asymmetry": 0.72, "Vzz_axis": "at 56° to its shortest bond (to N)", "isotope": "14N", "quadrupole_coupling_size_MHz": 3.97, "highest_NQR_line_MHz": 3.69}, "N4": {"Vzz_1e21_V_per_m2": 7.85, "asymmetry": 0.85, "Vzz_axis": "at 44° to its shortest bond (to N)", "isotope": "14N", "quadrupole_coupling_size_MHz": 3.88, "highest_NQR_line_MHz": 3.74}, "H1": {"Vzz_1e21_V_per_m2": 3.43, "asymmetry": 0.11, "isotope": "2H", "quadrupole_coupling_size_MHz": 0.237, "highest_NQR_line_MHz": 0.184}, "H2": {"Vzz_1e21_V_per_m2": 3.46, "asymmetry": 0.13, "isotope": "2H", "quadrupole_coupling_size_MHz": 0.239, "highest_NQR_line_MHz": 0.187}, "H3": {"Vzz_1e21_V_per_m2": 3.44, "asymmetry": 0.12, "isotope": "2H", "quadrupole_coupling_size_MHz": 0.237, "highest_NQR_line_MHz": 0.185}, "H4": {"Vzz_1e21_V_per_m2": 3.86, "asymmetry": 0.12, "isotope": "2H", "quadrupole_coupling_size_MHz": 0.267, "highest_NQR_line_MHz": 0.208}}}, "ground_state": {"method": "r²SCAN+rVV10", "program": "dft", "energy_above_hull_meV_per_atom": 313, "magnetic_order": "none"}, "notes_on_the_results": {"notes": ["By Löwdin's projections, N1's p orbital along the axis of Vzz holds 1.54 electrons, and the two across it 1.12 each on average; N3's p orbital along the axis of Vzz holds 1.45 electrons, and the two across it 1.08 each on average; N4's p orbital along the axis of Vzz holds 0.93 electrons, and the two across it 1.35 each on average. These counts move charge from anions to cations, so they compare only between sites with like neighbours, and to about 0.03 electron. In our tests such counts followed large changes of a gradient, but not always those of about 10%.", "Where the asymmetry is near 1, Vzz's sign and axis say little."]}, "run_times": {"this_property": ["r²SCAN+rVV10 single point with electric field gradients (26 atoms, 168 k-points): 13 s on 16 vCPUs (AMD EPYC).", "r²SCAN+rVV10 single point (26 atoms, 168 k-points): 16 s on 16 vCPUs (AMD EPYC).", "Together these used 7.7 vCPU-minutes."]}}